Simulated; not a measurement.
{"formula": "C4H6FKN2O6S", "space_group": "P-1", "property": "one free layer's structure and bands, and the energy to peel it off the crystal", "method": {"name": "r²SCAN+rVV10, with HSE06 for the gap that is marked so", "program": "dft", "known_error": "In our tests its exfoliation energies lay within the wide scatter of measurements for three crystals and 35% under the one measurement for a fourth, the gaps of 11 monolayers were on average a fifth narrower than tunnelling spectra give on a substrate (which itself narrows them), and the ionisation energies of three dichalcogenides were within 0.15 eV of the usual values on a substrate, so that with the narrow gaps their affinities came out 0.4 to 0.6 eV too large, while wide-gap BN's ionisation energy was 1.5 eV too small. Those tests were all without HSE06."}, "notes": ["The layers touch through hydrogen atoms and may be held by hydrogen bonds, which hold none of the crystals in our tests.", "Here k is in the reciprocal vectors of the layer's cell.", "The layer's values leave out spin–orbit coupling.", "The shortest contact between the crystal's layers is O–H.", "The layer was relaxed with about 14 Å of vacuum between its images, keeping its symmetry, and wasn't tested for distortions or unstable vibrations. Its cell is converged to about 0.3% by its stress, with any steps made between relaxations in fixed cells.", "The space group and the ground state are the bulk crystal's, as are the sizes of the errors in the later notes, though their warnings about the method hold for the layer too.", "The remaining notes are on the crystal's structure and ground state.", "The gap in r²SCAN+rVV10 is typically 20 to 30% too narrow, by our tests."], "caution": "Some of these results are doubtful; see the notes after them.", "values": {"exfoliation_energy_meV_per_Å2": 24.2, "exfoliation_energy_meV_per_atom": 30, "layer_band_gap_eV": 4.7, "layer_gap_is_direct": null, "layer_least_direct_gap_eV": 4.72, "layer_least_direct_gap_at": "a point near k = (0.17, −0.47)", "layer_band_gap_hse06_eV": 5.85, "layer_ionisation_energy_eV": 6.47, "layer_electron_affinity_eV": 1.77, "layer_magnetic_order": "none", "layer_thickness_between_outermost_nuclei_Å": 8.61, "layer_strain_when_freed_percent": {"least": 0.4, "greatest": 1.2}, "layer_spacing_in_the_crystal_Å": 8.18, "shortest_contact_between_layers_Å": 1.97}, "structure": {"free_layer": {"layer_group_in_its_standard_setting": "p-1", "cell": {"a": 6.592, "b": 8.351, "gamma": 107.68}, "columns": ["element", "x", "y", "height_Å"], "atoms": [["K", 0.8564, 0.6294, -0.776], ["K", 0.1436, 0.3706, 0.776], ["C", 0.3994, 0.0804, -3.267], ["C", 0.5926, 0.2172, -2.749], ["C", 0.5447, 0.8781, -2.122], ["C", 0.6664, 0.1717, -1.403], ["C", 0.3336, 0.8283, 1.403], ["C", 0.4553, 0.1219, 2.122], ["C", 0.4074, 0.7828, 2.749], ["C", 0.6006, 0.9196, 3.267], ["O", 0.0639, 0.187, -3.095], ["O", 0.0248, 0.8958, -2.47], ["O", 0.5449, 0.7333, -1.929], ["O", 0.1444, 0.4983, -1.867], ["O", 0.2145, 0.1271, -0.997], ["O", 0.7453, 0.2759, -0.552], ["O", 0.2547, 0.7241, 0.552], ["O", 0.7855, 0.8729, 0.997], ["O", 0.8556, 0.5017, 1.867], ["O", 0.4551, 0.2667, 1.929], ["O", 0.9752, 0.1042, 2.47], ["O", 0.9361, 0.813, 3.095], ["N", 0.4462, 0.923, -3.191], ["N", 0.6479, 0.0057, -1.254], ["N", 0.3521, 0.9943, 1.254], ["N", 0.5538, 0.077, 3.191], ["H", 0.3674, 0.1056, -4.303], ["H", 0.343, 0.8237, -3.652], ["H", 0.7264, 0.2315, -3.438], ["H", 0.1335, 0.3967, -2.375], ["H", 0.2903, 0.5702, -1.969], ["H", 0.7119, 0.9694, -0.409], ["H", 0.2881, 0.0306, 0.409], ["H", 0.7097, 0.4298, 1.969], ["H", 0.8665, 0.6033, 2.375], ["H", 0.2736, 0.7685, 3.438], ["H", 0.657, 0.1763, 3.652], ["H", 0.6326, 0.8944, 4.303], ["S", 0.1513, 0.0711, -2.371], ["S", 0.8487, 0.9289, 2.371], ["F", 0.5517, 0.3689, -2.653], ["F", 0.4483, 0.6311, 2.653]], "relaxed_in": "r²SCAN+rVV10"}, "bulk_crystal": {"cell": {"a": 6.538, "b": 8.307, "c": 8.831, "alpha": 70.78, "beta": 74.01, "gamma": 71.89}, "sites": [["K", "2i", 0.1731, 0.152, 0.4166], ["C", "2i", 0.3077, 0.2964, 0.903], ["C", "2i", 0.3754, 0.7169, 0.3336], ["C", "2i", 0.4779, 0.5452, 0.7688], ["C", "2i", 0.4817, 0.8176, 0.1688], ["O", "2i", 0.0485, 0.4835, 0.1934], ["O", "2i", 0.034, 0.7963, 0.116], ["O", "2i", 0.0709, 0.9323, 0.7344], ["O", "2i", 0.1856, 0.3344, 0.6261], ["O", "2i", 0.272, 0.7861, 0.4427], ["O", "2i", 0.4846, 0.6966, 0.7514], ["N", "2i", 0.3552, 0.4552, 0.8985], ["N", "2i", 0.3968, 0.5447, 0.3469], ["H", "2i", 0.0427, 0.0096, 0.8038], ["H", "2i", 0.2082, 0.848, 0.7556], ["H", "2i", 0.2452, 0.231, 1.029], ["H", "2i", 0.2571, 0.5182, 0.9835], ["H", "2i", 0.313, 0.4743, 0.4512], ["H", "2i", 0.365, 0.8585, 0.0871], ["S", "2i", 0.0824, 0.3416, 0.7947], ["F", "2i", 0.4832, 0.0337, 0.8145]], "relaxed_in": "r²SCAN+rVV10", "starting_structure": "a measured one from the Crystallography Open Database"}}, "ground_state": {"method": "r²SCAN+rVV10", "program": "dft", "energy_above_hull_meV_per_atom": 135, "magnetic_order": "none"}, "notes_on_the_results": {"notes": ["In the search for a better stacking of the layers, at least one stacking formed or broke a bond as its atoms relaxed, and is counted as it was before that.", "The layer's gap comes out indirect, with its valence top at a point near k = (0.27, 0.2) and its conduction bottom at k = (0, 0.5), but by under 0.1 eV, too little for the method to settle.", "In HSE06, by the DFT code, at the same positions and without spin–orbit coupling, the layer's gap is 5.85 eV, direct or nearly so. The crystal's gap in HSE06 is 5.70 eV."]}, "run_times": {"this_property": ["r²SCAN+rVV10 single point, 9 runs (42 atoms): from 8 s to 18 s (both of those: 48 k-points) on 16 vCPUs (AMD EPYC), summing to 1.9 min.", "r²SCAN+rVV10 relaxation in a fixed cell, 6 runs (42 atoms): from 25 s (12 k-points, cell with vacuum, 7 steps) to 37 s (48 k-points, 13 steps) on 16 vCPUs (AMD EPYC), summing to 3.0 min.", "r²SCAN+rVV10 single point with band energies, 2 runs (42 atoms, 12 k-points, cell with vacuum): 43 s (bands at 64 k-points) and 54 s (bands at 61 k-points) on 16 vCPUs (AMD EPYC).", "HSE06 single point with band energies (42 atoms, 6 k-points, bands at 3 k-points, cell with vacuum): 37 s on 32 vCPUs (AMD EPYC).", "HSE06 single point with band energies (42 atoms, 12 k-points, bands at 4 k-points): 30 s on 16 vCPUs (AMD EPYC).", "Together these used 2.2 vCPU-hours."]}}